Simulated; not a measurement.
{"material": "amorphous SiO₂/largely crystalline HfO₂ with an oxide layer of 75% Sc and 25% Mo", "family": "dipole layers between amorphous silica and largely crystalline hafnia", "design": {"dopant": "Sc", "codopant": "Mo", "share": 25}, "added_cations_1e14_per_cm2": {"Mo": 1.81, "Sc": 5.44}, "method": "Learned potentials made this structure. NEP89 quenched the two films, and PET-MAD relaxed them, and then, with every mass set to 25 u, melted the middle of the stack at 5000 K, held it at 3200 K for 4.5 ps, cooled it to 1400 K in 9 ps and then to 100 K, and relaxed it. r²SCAN at 500 eV (PAW, Γ point, dipole correction) then relaxed it for up to 12 steps, towards 0.12 eV/Å. Atoms tagged 0 stayed where the potentials put them, and those tagged 2 moved as one body. The undoped stacks' and crystalline oxides' values were calculated beforehand in the DFT code, with the same PAW files. A threshold shift is the vacuum step of a blank, which is the same stack with a layer of HfO₂, less this stack's.", "check_against_measurements": "This method missed its check: for six elements, differences between mean shifts were 0.32 V off, where 0.25 was allowed and predicting no change gives 0.44. That supports a large change's direction, and not its size. The other quantities are unchecked. No measured shift was compared for Mo. Measured with Sc alone, in other stacks: −0.05 V for a whole film of its oxide, with fixed charge taken out (Adachi et al., ECS Transactions 11(4), 157, 2007).", "limits": "There is no silicon channel, gate metal or fixed charge, and the layer was put at the interface by hand. The potentials have no explicit long-range electrostatics. PET-MAD's energies favour large dipoles more than r²SCAN's do, so it probably exaggerates differences between layers. The slab's free faces can set its gap. The melt's height is fixed by an assumed volume for each oxide, which the added thickness mostly repeats.", "note": "This is one small glass. Its step scatters from glass to glass by 0.6 to 1.2 V, depending on the layer, so only the mean of many is a prediction. A state's shares are as the DFT code divides it among the atoms, and another division would give other shares.", "zero_of_the_shifts": "The blank only adds HfO₂ to HfO₂, which should shift nothing, yet its vacuum step lies 0.26 ± 0.05 V from that of the stack with no layer, for an unknown cause. So the zero of these shifts is unsure by about that much, and those from the blank were mostly more negative than the measured ones. This layer's mean shift is negative from the blank and positive from the stack with no layer, so the calculation doesn't show which way it moves a threshold.", "threshold_shift_of_all_cells_V": {"mean": -0.052, "standard_error": 0.078, "cells": 125, "mean_from_the_stack_with_no_layer": 0.204}, "r2SCAN": {"vacuum_step_hafnia_less_silica_eV": 1.587, "slab_gap_eV": 2.308, "highest_filled_state_shares": {"O": 0.95, "Si": 0.0, "Hf": 0.04, "Sc": 0.0, "Mo": 0.0}, "lowest_empty_state_shares": {"O": 0.62, "Si": 0.38, "Hf": 0.0, "Sc": 0.0, "Mo": 0.0}, "threshold_shift_V": -3.107, "largest_force_left_eV_per_angstrom": 0.11, "dopants": {"Mo": {"effective_coordination_number": 4.33, "oxygen_bond_angstrom": 1.825, "share_of_its_oxygens_on_Si": 0.1, "share_of_its_oxygens_on_Hf": 0.6}, "Sc": {"effective_coordination_number": 4.9, "oxygen_bond_angstrom": 2.069, "share_of_its_oxygens_on_Si": 0.23, "share_of_its_oxygens_on_Hf": 0.81}}, "Si_O_Si_bridges": 43, "oxygens_on_one_Si": 9, "O_O_bonds": 0}, "structure_from_the_learned_potentials": {"cell_angstrom": [10.5, 10.5, 30.0], "elements": "O Si O Si O O O Si O O Si Si O O Si Si O Si O Si O O O O O O Si O O Si Si O Si O O O O O O O O O Si O Si Si Si Si O O O O O O O O Si Si O O O O Si Si O O Si O O O O Si O O Hf O Hf O O O O O O O Hf Hf O Hf O O O O O O O O O O O Hf O Hf O O O Hf Hf O Hf O Hf O O O O Hf O O O O O Hf Hf Hf O Hf O Hf O O O O O Hf Hf O Hf Hf Hf O Hf O Hf O O O Sc Sc O O Sc O O O Sc O Sc O Sc O Mo O Mo O O O O", "tags": "10011010111001110001011000111001110010000001100101111000100010110011111012112111111111122212211122222221211122212221212122211111222121122221112211111111111111111111111", "positions_angstrom": [[5.622, 1.375, 12.781], [8.084, 5.656, 6.916], [2.458, 1.23, 8.113], [0.803, 1.685, 12.068], [4.433, 6.274, 10.206], [4.621, 7.228, 5.822], [2.544, 3.163, 10.11], [8.967, 0.831, 7.501], [3.884, 7.156, 12.545], [5.818, 8.26, 10.859], [3.01, 3.502, 11.617], [7.81, 8.662, 7.118], [7.625, 8.585, 8.751], [8.467, 6.755, 11.031], [2.374, 6.507, 12.375], [6.159, 8.803, 9.43], [8.011, 5.58, 8.545], [2.859, 3.557, 6.084], [8.404, 7.239, 6.59], [7.963, 6.338, 12.558], [5.014, 1.647, 7.559], [8.381, 9.972, 13.342], [10.003, 2.629, 11.973], [6.356, 9.006, 6.486], [0.539, 3.223, 8.281], [4.599, 8.04, 8.285], [5.875, 2.474, 11.628], [8.777, 4.907, 12.857], [6.342, 6.169, 12.309], [5.016, 5.669, 6.236], [3.93, 6.607, 8.711], [1.872, 4.184, 16.852], [1.217, 7.399, 9.568], [2.506, 4.946, 12.047], [9.648, 1.973, 6.552], [4.716, 5.544, 7.813], [1.073, 0.942, 10.628], [10.43, 6.488, 9.269], [6.643, 5.344, 6.152], [5.637, 10.237, 9.075], [2.336, 6.854, 8.469], [2.965, 3.714, 7.695], [6.07, 1.26, 8.706], [9.225, 4.354, 10.352], [5.128, 6.91, 11.561], [10.417, 3.417, 6.762], [4.815, 8.59, 6.756], [9.914, 9.85, 12.985], [9.85, 0.458, 8.795], [9.929, 9.587, 11.319], [7.436, 4.585, 18.416], [2.174, 2.43, 12.515], [1.745, 7.216, 11.06], [3.967, 4.629, 5.489], [7.546, 1.38, 8.059], [0.984, 8.976, 9.36], [4.525, 8.416, 15.62], [3.644, 0.997, 6.97], [3.87, 9.921, 6.54], [9.304, 4.615, 6.532], [4.618, 3.503, 11.738], [1.226, 3.705, 5.78], [9.034, 5.846, 9.798], [8.842, 3.677, 11.765], [8.76, 9.914, 6.713], [3.258, 1.998, 5.724], [0.169, 10.228, 10.018], [5.846, 8.213, 14.758], [5.85, 2.022, 10.07], [7.35, 3.094, 11.785], [0.424, 0.629, 13.19], [2.073, 2.758, 8.647], [1.481, 7.76, 20.825], [3.186, 9.117, 22.69], [6.868, 6.254, 20.442], [4.848, 7.696, 20.822], [1.434, 8.003, 22.975], [1.156, 0.068, 20.124], [8.326, 2.335, 17.06], [4.91, 10.425, 20.632], [6.302, 2.142, 18.714], [8.393, 7.853, 20.816], [4.926, 2.444, 20.872], [1.459, 2.495, 20.84], [4.927, 8.917, 19.172], [3.285, 6.224, 20.375], [10.172, 5.117, 18.55], [10.184, 0.09, 24.078], [8.433, 4.187, 24.504], [4.932, 4.187, 24.511], [4.996, 1.416, 16.491], [8.436, 1.382, 24.453], [1.436, 9.441, 24.502], [0.537, 4.075, 14.308], [8.327, 2.361, 20.91], [3.374, 4.966, 18.702], [10.183, 9.117, 22.689], [8.433, 9.439, 24.504], [4.934, 6.63, 24.454], [3.185, 5.337, 24.08], [10.181, 1.34, 22.493], [3.186, 0.086, 24.081], [1.431, 6.631, 24.447], [1.546, 9.188, 17.025], [1.43, 1.383, 24.45], [10.1, 1.496, 20.343], [10.208, 6.336, 20.338], [0.785, 6.702, 16.107], [6.684, 0.088, 24.08], [3.186, 3.867, 22.689], [8.432, 2.752, 22.978], [6.562, 10.144, 18.839], [6.68, 3.868, 22.691], [3.186, 1.34, 22.498], [4.934, 9.438, 24.507], [3.119, 1.076, 20.374], [6.679, 6.591, 22.498], [9.032, 4.868, 16.143], [6.682, 9.119, 22.688], [6.746, 0.484, 15.139], [10.184, 6.59, 22.494], [8.433, 8.003, 22.978], [6.682, 5.336, 24.082], [1.485, 8.891, 19.067], [3.084, 7.51, 18.772], [6.955, 0.842, 17.151], [6.529, 3.247, 14.772], [10.212, 5.707, 14.696], [1.437, 4.189, 24.504], [3.185, 6.59, 22.496], [4.937, 1.381, 24.456], [3.389, 9.495, 15.022], [8.435, 6.628, 24.448], [1.627, 8.348, 15.222], [8.308, 8.834, 18.879], [10.185, 3.865, 22.689], [4.934, 8.0, 22.979], [1.436, 2.752, 22.977], [10.185, 5.337, 24.077], [6.674, 7.556, 18.866], [6.651, 1.126, 20.388], [4.844, 9.064, 17.076], [4.933, 2.75, 22.981], [6.682, 1.342, 22.496], [0.114, 8.866, 14.064], [1.791, 1.335, 16.116], [2.523, 6.01, 17.141], [1.558, 3.707, 18.944], [1.46, 6.733, 13.649], [8.133, 9.538, 16.903], [4.873, 3.532, 19.171], [1.457, 5.235, 20.399], [10.221, 2.678, 18.727], [10.162, 7.923, 18.866], [3.159, 0.257, 16.812], [3.234, 10.129, 18.84], [1.941, 3.008, 15.262], [3.89, 2.703, 14.552], [7.618, 9.074, 14.901], [3.485, 7.126, 15.759], [8.905, 3.993, 17.716], [8.548, 5.302, 20.668], [5.494, 1.927, 14.654], [3.199, 2.344, 18.854], [8.744, 0.062, 19.822], [5.157, 5.157, 20.412], [8.476, 7.101, 13.867]]}, "structure_after_r2SCAN": {"cell_angstrom": [10.5, 10.5, 30.0], "elements": "O Si O Si O O O Si O O Si Si O O Si Si O Si O Si O O O O O O Si O O Si Si O Si O O O O O O O O O Si O Si Si Si Si O O O O O O O O Si Si O O O O Si Si O O Si O O O O Si O O Hf O Hf O O O O O O O Hf Hf O Hf O O O O O O O O O O O Hf O Hf O O O Hf Hf O Hf O Hf O O O O Hf O O O O O Hf Hf Hf O Hf O Hf O O O O O Hf Hf O Hf Hf Hf O Hf O Hf O O O Sc Sc O O Sc O O O Sc O Sc O Sc O Mo O Mo O O O O", "tags": "10011010111001110001011000111001110010000001100101111000100010110011111012112111111111122212211122222221211122212221212122211111222121122221112211111111111111111111111", "positions_angstrom": [[5.557, 1.371, 12.721], [8.084, 5.656, 6.916], [2.458, 1.23, 8.113], [0.767, 1.653, 12.05], [4.45, 6.278, 10.192], [4.621, 7.228, 5.822], [2.542, 3.157, 10.096], [8.967, 0.831, 7.501], [3.856, 7.125, 12.539], [5.804, 8.266, 10.88], [2.989, 3.494, 11.614], [7.81, 8.662, 7.118], [7.625, 8.585, 8.751], [8.443, 6.744, 11.014], [2.342, 6.489, 12.366], [6.177, 8.82, 9.469], [8.011, 5.58, 8.545], [2.859, 3.557, 6.084], [8.404, 7.239, 6.59], [7.931, 6.307, 12.539], [5.014, 1.647, 7.559], [8.285, 9.961, 13.249], [9.952, 2.563, 11.893], [6.356, 9.006, 6.486], [0.539, 3.223, 8.281], [4.599, 8.04, 8.285], [5.844, 2.485, 11.612], [8.752, 4.884, 12.815], [6.319, 6.122, 12.268], [5.016, 5.669, 6.236], [3.93, 6.607, 8.711], [1.69, 4.084, 16.746], [1.217, 7.401, 9.568], [2.467, 4.941, 11.986], [9.648, 1.973, 6.552], [4.716, 5.544, 7.813], [1.08, 0.916, 10.612], [10.43, 6.488, 9.269], [6.643, 5.344, 6.152], [5.637, 10.237, 9.075], [2.336, 6.854, 8.469], [2.965, 3.714, 7.695], [6.07, 1.26, 8.706], [9.236, 4.344, 10.33], [5.106, 6.902, 11.571], [10.417, 3.417, 6.762], [4.815, 8.59, 6.756], [9.826, 9.83, 12.95], [9.85, 0.458, 8.795], [9.878, 9.58, 11.274], [7.304, 4.422, 18.246], [2.139, 2.403, 12.473], [1.76, 7.232, 11.045], [3.967, 4.629, 5.489], [7.546, 1.38, 8.059], [0.984, 8.976, 9.36], [4.397, 8.347, 15.528], [3.644, 0.997, 6.97], [3.87, 9.921, 6.54], [9.304, 4.615, 6.532], [4.598, 3.533, 11.695], [1.226, 3.705, 5.78], [9.037, 5.839, 9.801], [8.824, 3.652, 11.734], [8.76, 9.914, 6.713], [3.258, 1.998, 5.724], [0.16, 10.218, 10.015], [5.721, 8.135, 14.666], [5.833, 2.044, 10.044], [7.321, 3.108, 11.738], [0.36, 0.593, 13.153], [2.073, 2.758, 8.647], [1.286, 7.626, 20.713], [2.977, 8.977, 22.581], [6.659, 6.133, 20.348], [4.646, 7.552, 20.71], [1.225, 7.863, 22.866], [0.954, -0.069, 20.025], [8.182, 2.163, 16.949], [4.724, 10.283, 20.538], [6.126, 2.011, 18.61], [8.183, 7.731, 20.696], [4.711, 2.301, 20.752], [1.271, 2.362, 20.711], [4.75, 8.792, 19.09], [3.096, 6.085, 20.279], [9.994, 4.968, 18.456], [9.975, -0.05, 23.969], [8.224, 4.048, 24.395], [4.723, 4.047, 24.402], [4.84, 1.383, 16.398], [8.227, 1.242, 24.344], [1.227, 9.302, 24.393], [0.501, 4.036, 14.143], [8.129, 2.22, 20.788], [3.176, 4.808, 18.619], [9.974, 8.978, 22.58], [8.224, 9.3, 24.395], [4.724, 6.49, 24.345], [2.976, 5.197, 23.971], [9.972, 1.2, 22.384], [2.977, -0.053, 23.972], [1.222, 6.492, 24.338], [1.386, 9.148, 16.944], [1.221, 1.243, 24.341], [9.905, 1.356, 20.244], [10.011, 6.202, 20.236], [0.69, 6.623, 16.051], [6.475, -0.052, 23.971], [2.977, 3.728, 22.58], [8.223, 2.612, 22.869], [6.392, 10.008, 18.76], [6.471, 3.729, 22.582], [2.977, 1.201, 22.389], [4.725, 9.298, 24.398], [2.924, 0.943, 20.276], [6.47, 6.451, 22.389], [8.958, 4.688, 16.001], [6.472, 8.979, 22.579], [6.572, 0.404, 15.055], [9.974, 6.45, 22.385], [8.224, 7.863, 22.869], [6.473, 5.197, 23.973], [1.286, 8.758, 18.983], [2.882, 7.359, 18.648], [6.798, 0.725, 17.083], [6.44, 3.197, 14.769], [10.129, 5.608, 14.663], [1.228, 4.05, 24.395], [2.976, 6.451, 22.387], [4.728, 1.241, 24.347], [3.259, 9.41, 14.916], [8.226, 6.489, 24.339], [1.509, 8.299, 15.179], [8.118, 8.689, 18.788], [9.976, 3.726, 22.58], [4.725, 7.861, 22.87], [1.226, 2.612, 22.868], [9.976, 5.198, 23.968], [6.47, 7.426, 18.752], [6.461, 0.996, 20.296], [4.687, 9.027, 16.976], [4.724, 2.61, 22.872], [6.473, 1.203, 22.387], [0.004, 8.816, 13.996], [1.708, 1.222, 15.922], [2.403, 5.9, 17.059], [1.374, 3.576, 18.864], [1.386, 6.701, 13.596], [7.957, 9.423, 16.794], [4.673, 3.379, 19.059], [1.264, 5.103, 20.307], [10.053, 2.531, 18.602], [9.972, 7.787, 18.747], [3.014, 0.19, 16.785], [3.044, 9.974, 18.781], [1.839, 2.937, 15.166], [3.809, 2.765, 14.455], [7.481, 9.042, 14.822], [3.379, 7.048, 15.689], [8.777, 3.827, 17.596], [8.341, 5.182, 20.536], [5.369, 1.91, 14.617], [3.005, 2.166, 18.703], [8.574, -0.069, 19.687], [4.975, 5.013, 20.288], [8.403, 7.07, 13.848]]}, "run_times": ["melt and quench of 2 cells with the learned potential PET-MAD, 64 runs (167 atoms): 2,486 to 5,265 s each on 4 vCPUs (AMD EPYC, Intel Xeon).", "r²SCAN relaxation, 127 runs (167 atoms): 100 to 968 s each on 16 vCPUs (AMD EPYC, Intel Xeon).", "HSE06 single point, 4 runs (167 atoms): 435 to 449 s each on 16 vCPUs (AMD EPYC)."]}